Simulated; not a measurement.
{"material": "NbC on diamond(001)", "family": "contacts to diamond", "design": {"semiconductor": "diamond", "face": "(001)", "contact": "NbC", "termination": null}, "name": "NbC on diamond(001)", "semiconductor": "diamond", "semiconductor_face": "(001)", "contact": "NbC", "contact_structure": "rock salt", "contact_space_group": "Fm-3m", "spin": "none, so any magnetic order is left out", "terminating_element": null, "segregated_element": null, "method": "Periodic cells of alternating semiconductor and contact, each with two interfaces and its own orientation of the contact, which takes the strain. The learned potential PET-MAD chose each cell's endings and arrangement. Our DFT code then relaxed all but the semiconductor's middle in r²SCAN (PAW, 480 eV). A barrier joins r²SCAN's Fermi level to the bulk's HSE06 band edges through the electrostatic potential in that middle, with spin–orbit coupling in the valence edge. It and the interface energy are means of the cell's two interfaces. The interface energy is against the bulk semiconductor and the strained contact, whose strain energy is the learned potential's, at the chemical potentials given, which are in the middle of any range that is left free, and against the pure element for any added atoms. That with no reservoir has each cell at the potentials that favour it least, of those that the two crystals allow. A relaxation has settled once its forces are under 0.12 eV/Å and the next step promises under 0.03 eV, or once they are under 0.35 eV/Å and two steps have gained under 0.03 eV.", "check_against_measurements": {"summary": "This method failed its comparison with measurements on such contacts. Against published hole barriers of 38 contacts on bare or terminated diamond, it was 0.62 eV off (root mean square), and 0.31 eV too high on average. The difference between two contacts or terminations was 0.66 eV off, which ties with the 0.67 eV of predicting none. Compounds and interface energies are unchecked. That comparison came before terminated faces were made to keep their order, and a rerun of most of those cases was no better. The calculated gap is 5.30 eV, against a measured 5.47 (as quoted by Baumann and Nemanich, Journal of Applied Physics 83, 2072, 1998). So these values are this method's, and aren't known to be a real contact's.", "properties": {}}, "notes": ["with one cell, the barrier is that of the arrangement found, and another search could give a different one", "every interface is clean and at 0 K; the search lets the outer 3 to 4 Å of each crystal mix, which for a reactive metal can take up most or all of the contact, as that may be only 11 Å thick", "the search is short and can miss the lowest arrangement, and the barriers have no image lowering or band bending", "the k-mesh is shifted to leave out the zone's centre, so states at a band's very edge aren't sampled; a negative barrier means that the Fermi level lies in the band, and its size is rough", "VASP supplied the band edges' small steps from the k-mesh to the true extrema, and the spin–orbit shift"], "electron_barrier_eV": 4.29, "hole_barrier_eV": 1.01, "hse06_band_gap_eV": 5.3, "interface_energy_J_per_m2": 4.98, "interface_energy_with_no_reservoir_J_per_m2": 4.98, "values_are": "means over the cells", "cells_without_a_result": 0, "barrier_standard_error_eV": 0.14, "barrier_standard_error_is": "from the 0.14 eV by which such a contact's cells usually scatter", "chemical_potentials_against_the_elements_eV": {"C": 0.0, "Nb": -1.39}, "cells": [{"contact_face": "(100)", "contact_strains_percent": [0.5, 0.5], "area_angstrom2": 50.7, "formula": "C180Nb30", "electron_barrier_eV": 4.29, "hole_barrier_eV": 1.01, "interface_energy_J_per_m2": 4.98, "k_mesh": [4, 4, 1], "largest_force_eV_per_angstrom": 0.27, "relaxation_settled": true, "thickest_mixed_layer_angstrom": 0.0, "contact_atoms": 58, "contact_atoms_over_3.6_angstrom_from_the_semiconductors": 40, "structure_from_the_learned_potential": {"lattice_angstrom": [[5.035, 5.035, 0.0], [-5.035, 5.035, 0.0], [3.534, 0.5, 30.947]], "species": ["C", "C", "C", "Nb", "Nb", "Nb", "C", "C", "Nb", "Nb", "C", "C", "Nb", "Nb", "Nb", "Nb", "Nb", "C", "C", "C", "C", "C", "C", "C", "C", "C", "C", "C", "C", "C", "C", "C", "C", "C", "C", "C", "C", "C", "C", "C", "C", "C", "C", "C", "C", "C", "C", "C", "C", "C", "C", "C", "C", "C", "C", "C", "C", "C", "C", "C", "C", "C", "C", "C", "C", "C", "C", "C", "C", "C", "C", "C", "C", "C", "C", "C", "C", "C", "C", "C", "C", "C", "C", "C", "C", "C", "C", "C", "C", "C", "C", "C", "C", "C", "C", "C", "C", "C", "C", "C", "C", "C", "C", "C", "C", "C", "C", "C", "C", "C", "C", "C", "C", "C", "C", "C", "C", "C", "C", "C", "C", "C", "C", "C", "C", "C", "C", "C", "C", "C", "C", "C", "C", "C", "C", "C", "C", "C", "C", "C", "C", "C", "C", "C", "C", "C", "C", "C", "C", "C", "C", "C", "C", "C", "C", "C", "C", "C", "C", "C", "C", "C", "C", "C", "C", "C", "C", "C", "C", "C", "C", "C", "C", "Nb", "Nb", "Nb", "Nb", "Nb", "C", "C", "Nb", "Nb", "C", "C", "Nb", "Nb", "Nb", "C", "C", "C", "Nb", "Nb", "Nb", "Nb", "Nb", "C", "C", "C", "C", "C", "Nb", "Nb", "Nb", "Nb", "Nb", "C", "C", "C", "C", "C"], "cartesian_positions_angstrom": [[1.246, 8.807, -12.163], [3.247, 4.763, -12.133], [-0.769, 2.777, -12.17], [0.204, 0.763, -12.18], [2.279, 6.782, -12.197], [1.236, 3.776, -12.197], [-2.791, 6.771, -11.999], [0.239, 5.809, -12.017], [-1.733, 4.742, -12.037], [-0.818, 7.841, -12.021], [2.328, 6.825, -9.992], [0.147, 0.732, -9.976], [3.232, 4.908, -9.938], [-0.76, 2.655, -9.957], [1.245, 8.813, -9.937], [-2.88, 6.673, -9.888], [0.323, 5.902, -9.898], [-1.658, 4.84, -9.568], [-0.892, 7.739, -9.553], [1.248, 2.953, -8.028], [1.284, 4.59, -8.033], [-1.316, 4.536, -8.008], [-1.211, 8.054, -8.008], [3.791, 4.629, -7.874], [-1.27, 2.924, -7.871], [1.262, 8.033, -7.849], [-3.79, 4.559, -7.847], [2.517, 2.607, -7.204], [0.01, 4.942, -7.212], [0.005, 2.613, -7.135], [2.52, 4.948, -7.137], [0.004, 7.657, -7.119], [-2.531, 4.93, -7.115], [-0.01, 10.008, -7.106], [-2.519, 2.59, -7.108], [-2.52, 6.294, -6.339], [0.005, 6.294, -6.34], [2.506, 6.283, -6.307], [0.007, 1.274, -6.3], [-0.001, 3.79, -6.164], [2.504, 3.769, -6.166], [-2.503, 3.774, -6.113], [-0.018, 8.816, -6.118], [-1.261, 6.301, -5.408], [1.258, 6.288, -5.383], [1.263, 1.27, -5.382], [3.771, 6.292, -5.38], [1.251, 3.778, -5.31], [3.762, 3.777, -5.29], [-1.25, 3.78, -5.28], [-3.779, 3.779, -5.286], [1.257, 2.518, -4.45], [1.261, 5.04, -4.451], [-1.252, 5.053, -4.454], [-1.26, 7.548, -4.452], [-1.258, 2.508, -4.446], [3.774, 5.042, -4.445], [-3.779, 5.044, -4.445], [1.257, 7.548, -4.448], [0.0, 0.0, -3.561], [0.0, 2.518, -3.561], [-2.518, 2.518, -3.561], [-2.518, 5.036, -3.561], [2.518, 2.518, -3.561], [2.518, 5.036, -3.561], [0.0, 5.036, -3.561], [0.0, 7.553, -3.561], [0.0, 1.259, -2.67], [0.0, 3.777, -2.67], [-2.518, 3.777, -2.67], [-2.518, 6.294, -2.67], [2.518, 3.777, -2.67], [2.518, 6.294, -2.67], [0.0, 6.294, -2.67], [0.0, 8.812, -2.67], [-3.777, 3.777, -1.78], [1.259, 1.259, -1.78], [-1.259, 1.259, -1.78], [-1.259, 3.777, -1.78], [-1.259, 6.294, -1.78], [3.777, 3.777, -1.78], [1.259, 3.777, -1.78], [1.259, 6.294, -1.78], [-3.777, 5.036, -0.89], [1.259, 2.518, -0.89], [-1.259, 2.518, -0.89], [-1.259, 5.036, -0.89], [-1.259, 7.553, -0.89], [3.777, 5.036, -0.89], [1.259, 5.036, -0.89], [1.259, 7.553, -0.89], [-2.518, 2.518, 0.0], [-2.518, 5.036, 0.0], [0.0, 0.0, 0.0], [0.0, 2.518, 0.0], [0.0, 5.036, 0.0], [0.0, 7.553, 0.0], [2.518, 2.518, 0.0], [2.518, 5.036, 0.0], [-2.518, 3.777, 0.89], [-2.518, 6.294, 0.89], [0.0, 1.259, 0.89], [0.0, 3.777, 0.89], [0.0, 6.294, 0.89], [0.0, 8.812, 0.89], [2.518, 3.777, 0.89], [2.518, 6.294, 0.89], [-1.259, 1.259, 1.78], [-1.259, 3.777, 1.78], [-3.777, 3.777, 1.78], [1.259, 1.259, 1.78], [1.259, 3.777, 1.78], [1.259, 6.294, 1.78], [-1.259, 6.294, 1.78], [3.777, 3.777, 1.78], [-1.259, 2.518, 2.67], [-1.259, 5.036, 2.67], [-3.777, 5.036, 2.67], [1.259, 2.518, 2.67], [1.259, 5.036, 2.67], [1.259, 7.553, 2.67], [-1.259, 7.553, 2.67], [3.777, 5.036, 2.67], [0.0, 0.0, 3.561], [0.0, 2.518, 3.561], [-2.518, 2.518, 3.561], [-2.518, 5.036, 3.561], [2.518, 2.518, 3.561], [2.518, 5.036, 3.561], [0.0, 5.036, 3.561], [0.0, 7.553, 3.561], [0.0, 8.814, 4.45], [0.006, 6.292, 4.452], [-2.538, 6.295, 4.442], [2.509, 3.779, 4.451], [0.009, 3.777, 4.446], [-2.526, 3.769, 4.448], [2.501, 6.296, 4.455], [-0.003, 1.259, 4.453], [-1.268, 6.295, 5.278], [3.77, 3.778, 5.291], [-1.254, 3.763, 5.285], [3.768, 6.292, 5.31], [-3.78, 3.775, 5.377], [1.244, 1.264, 5.39], [1.256, 3.779, 5.394], [1.261, 6.291, 5.393], [-1.265, 7.559, 6.112], [-1.262, 5.024, 6.114], [-1.258, 2.508, 6.161], [3.763, 5.036, 6.161], [-3.791, 5.04, 6.297], [1.264, 7.546, 6.302], [1.26, 2.526, 6.331], [1.249, 5.034, 6.332], [-2.452, 5.028, 7.103], [-0.109, 5.046, 7.117], [-0.08, 7.562, 7.102], [-2.416, 7.55, 7.113], [-2.432, 2.516, 7.135], [4.942, 5.038, 7.132], [-0.095, 2.516, 7.195], [2.596, 5.044, 7.198], [-0.494, 6.304, 7.84], [-2.051, 6.287, 7.838], [-0.415, 8.804, 7.875], [-2.126, 3.789, 7.875], [-0.513, 3.826, 8.005], [3.004, 3.73, 8.007], [2.95, 6.31, 8.026], [-0.447, 1.249, 8.022], [-0.203, 4.159, 9.556], [2.706, 3.387, 9.565], [1.642, 5.372, 9.895], [0.863, 2.172, 9.878], [-1.267, 6.292, 9.927], [-2.389, 3.252, 9.947], [-0.146, 9.321, 9.952], [0.724, 7.376, 9.991], [-3.262, 5.196, 9.982], [-0.306, 4.228, 12.012], [2.798, 3.309, 12.026], [1.729, 5.283, 12.017], [0.764, 2.252, 11.992], [3.766, 6.286, 12.209], [0.758, 7.325, 12.195], [-3.299, 5.245, 12.181], [-2.266, 3.256, 12.165], [-0.276, 9.313, 12.166], [-1.27, 6.286, 12.14], [-0.273, 9.307, 14.369], [-1.266, 6.285, 14.305], [-2.255, 3.266, 14.36], [1.72, 5.269, 14.266], [0.762, 2.282, 14.246], [-0.261, 4.269, 14.289], [3.761, 6.284, 14.369], [2.758, 3.27, 14.284], [-3.284, 5.279, 14.397], [0.752, 7.29, 14.441], [2.747, 3.269, 16.584], [-3.272, 5.273, 16.619], [0.77, 7.263, 16.697], [-0.257, 4.284, 16.62], [3.751, 6.312, 16.667], [-2.275, 3.265, 16.662], [1.76, 5.272, 16.611], [0.742, 2.258, 16.504], [-0.261, 9.303, 16.626], [-1.264, 6.286, 16.548]]}, "structure_relaxed_in_r2scan": {"lattice_angstrom": [[5.035, 5.035, 0.0], [-5.035, 5.035, 0.0], [3.54, 0.524, 30.938]], "species": ["C", "C", "C", "Nb", "Nb", "Nb", "C", "C", "Nb", "Nb", "C", "C", "Nb", "Nb", "Nb", "Nb", "Nb", "C", "C", "C", "C", "C", "C", "C", "C", "C", "C", "C", "C", "C", "C", "C", "C", "C", "C", "C", "C", "C", "C", "C", "C", "C", "C", "C", "C", "C", "C", "C", "C", "C", "C", "C", "C", "C", "C", "C", "C", "C", "C", "C", "C", "C", "C", "C", "C", "C", "C", "C", "C", "C", "C", "C", "C", "C", "C", "C", "C", "C", "C", "C", "C", "C", "C", "C", "C", "C", "C", "C", "C", "C", "C", "C", "C", "C", "C", "C", "C", "C", "C", "C", "C", "C", "C", "C", "C", "C", "C", "C", "C", "C", "C", "C", "C", "C", "C", "C", "C", "C", "C", "C", "C", "C", "C", "C", "C", "C", "C", "C", "C", "C", "C", "C", "C", "C", "C", "C", "C", "C", "C", "C", "C", "C", "C", "C", "C", "C", "C", "C", "C", "C", "C", "C", "C", "C", "C", "C", "C", "C", "C", "C", "C", "C", "C", "C", "C", "C", "C", "C", "C", "C", "C", "C", "C", "Nb", "Nb", "Nb", "Nb", "Nb", "C", "C", "Nb", "Nb", "C", "C", "Nb", "Nb", "Nb", "C", "C", "C", "Nb", "Nb", "Nb", "Nb", "Nb", "C", "C", "C", "C", "C", "Nb", "Nb", "Nb", "Nb", "Nb", "C", "C", "C", "C", "C"], "cartesian_positions_angstrom": [[1.249, 8.795, -12.177], [3.253, 4.752, -12.126], [-0.761, 2.769, -12.144], [0.208, 0.724, -12.163], [2.274, 6.789, -12.166], [1.254, 3.765, -12.21], [-2.782, 6.776, -12.01], [0.237, 5.778, -12.016], [-1.751, 4.747, -12.114], [-0.791, 7.811, -12.118], [2.347, 6.789, -9.986], [0.149, 0.733, -9.976], [3.253, 4.863, -9.935], [-0.761, 2.661, -9.958], [1.254, 8.803, -9.984], [-2.871, 6.639, -9.87], [0.327, 5.924, -9.874], [-1.656, 4.81, -9.574], [-0.872, 7.754, -9.569], [1.255, 2.947, -8.044], [1.264, 4.596, -8.044], [-1.317, 4.537, -7.997], [-1.203, 8.048, -8.0], [3.792, 4.63, -7.879], [-1.275, 2.928, -7.884], [1.265, 8.045, -7.851], [-3.78, 4.546, -7.846], [2.52, 2.599, -7.198], [-0.002, 4.954, -7.198], [0.009, 2.598, -7.142], [2.511, 4.954, -7.139], [0.005, 7.658, -7.113], [-2.519, 4.933, -7.109], [-0.004, 9.996, -7.103], [-2.514, 2.594, -7.103], [-2.513, 6.293, -6.336], [-0.004, 6.297, -6.336], [2.508, 6.288, -6.307], [0.012, 1.265, -6.306], [0.011, 3.78, -6.17], [2.512, 3.77, -6.168], [-2.505, 3.772, -6.11], [-0.009, 8.817, -6.111], [-1.259, 6.294, -5.402], [1.253, 6.287, -5.389], [1.267, 1.266, -5.388], [3.777, 6.296, -5.388], [1.261, 3.776, -5.31], [3.767, 3.777, -5.286], [-1.244, 3.775, -5.288], [-3.775, 3.777, -5.274], [1.259, 2.514, -4.452], [1.259, 5.038, -4.453], [-1.256, 5.044, -4.452], [-1.264, 7.543, -4.451], [-1.254, 2.507, -4.446], [3.772, 5.048, -4.447], [-3.774, 5.047, -4.444], [1.257, 7.542, -4.444], [0.0, 0.0, -3.561], [0.0, 2.518, -3.561], [-2.518, 2.518, -3.561], [-2.518, 5.036, -3.561], [2.518, 2.518, -3.561], [2.518, 5.036, -3.561], [0.0, 5.036, -3.561], [0.0, 7.553, -3.561], [0.0, 1.259, -2.67], [0.0, 3.777, -2.67], [-2.518, 3.777, -2.67], [-2.518, 6.294, -2.67], [2.518, 3.777, -2.67], [2.518, 6.294, -2.67], [0.0, 6.294, -2.67], [0.0, 8.812, -2.67], [-3.777, 3.777, -1.78], [1.259, 1.259, -1.78], [-1.259, 1.259, -1.78], [-1.259, 3.777, -1.78], [-1.259, 6.294, -1.78], [3.777, 3.777, -1.78], [1.259, 3.777, -1.78], [1.259, 6.294, -1.78], [-3.777, 5.036, -0.89], [1.259, 2.518, -0.89], [-1.259, 2.518, -0.89], [-1.259, 5.036, -0.89], [-1.259, 7.553, -0.89], [3.777, 5.036, -0.89], [1.259, 5.036, -0.89], [1.259, 7.553, -0.89], [-2.518, 2.518, 0.0], [-2.518, 5.036, 0.0], [0.0, 0.0, 0.0], [0.0, 2.518, 0.0], [0.0, 5.036, 0.0], [0.0, 7.553, 0.0], [2.518, 2.518, 0.0], [2.518, 5.036, 0.0], [-2.518, 3.777, 0.89], [-2.518, 6.294, 0.89], [0.0, 1.259, 0.89], [0.0, 3.777, 0.89], [0.0, 6.294, 0.89], [0.0, 8.812, 0.89], [2.518, 3.777, 0.89], [2.518, 6.294, 0.89], [-1.259, 1.259, 1.78], [-1.259, 3.777, 1.78], [-3.777, 3.777, 1.78], [1.259, 1.259, 1.78], [1.259, 3.777, 1.78], [1.259, 6.294, 1.78], [-1.259, 6.294, 1.78], [3.777, 3.777, 1.78], [-1.259, 2.518, 2.67], [-1.259, 5.036, 2.67], [-3.777, 5.036, 2.67], [1.259, 2.518, 2.67], [1.259, 5.036, 2.67], [1.259, 7.553, 2.67], [-1.259, 7.553, 2.67], [3.777, 5.036, 2.67], [0.0, 0.0, 3.561], [0.0, 2.518, 3.561], [-2.518, 2.518, 3.561], [-2.518, 5.036, 3.561], [2.518, 2.518, 3.561], [2.518, 5.036, 3.561], [0.0, 5.036, 3.561], [0.0, 7.553, 3.561], [0.006, 8.817, 4.447], [0.011, 6.293, 4.446], [-2.53, 6.296, 4.443], [2.509, 3.78, 4.451], [0.008, 3.772, 4.45], [-2.526, 3.772, 4.448], [2.514, 6.295, 4.454], [0.007, 1.258, 4.454], [-1.26, 6.295, 5.274], [3.775, 3.79, 5.291], [-1.258, 3.767, 5.29], [3.778, 6.295, 5.309], [-3.778, 3.778, 5.384], [1.255, 1.262, 5.392], [1.258, 3.776, 5.4], [1.267, 6.29, 5.393], [-1.256, 7.563, 6.112], [-1.267, 5.028, 6.111], [-1.254, 2.51, 6.168], [3.77, 5.046, 6.17], [-3.785, 5.042, 6.311], [1.266, 7.548, 6.309], [1.262, 2.522, 6.336], [1.255, 5.029, 6.335], [-2.443, 5.029, 7.105], [-0.105, 5.04, 7.106], [-0.077, 7.554, 7.102], [-2.414, 7.546, 7.114], [-2.435, 2.511, 7.14], [4.952, 5.044, 7.142], [-0.082, 2.519, 7.197], [2.598, 5.031, 7.198], [-0.483, 6.297, 7.851], [-2.033, 6.285, 7.851], [-0.406, 8.794, 7.882], [-2.11, 3.791, 7.885], [-0.497, 3.835, 7.993], [3.017, 3.719, 8.001], [2.949, 6.299, 8.042], [-0.435, 1.255, 8.046], [-0.209, 4.164, 9.564], [2.738, 3.379, 9.579], [1.622, 5.375, 9.875], [0.904, 2.174, 9.872], [-1.25, 6.291, 9.973], [-2.364, 3.271, 9.952], [-0.144, 9.314, 9.942], [0.75, 7.391, 9.987], [-3.263, 5.193, 9.981], [-0.272, 4.257, 12.111], [2.796, 3.289, 12.104], [1.76, 5.29, 12.024], [0.762, 2.269, 12.015], [3.781, 6.292, 12.22], [0.749, 7.327, 12.178], [-3.261, 5.273, 12.171], [-2.245, 3.262, 12.145], [-0.271, 9.323, 12.145], [-1.252, 6.293, 12.159], [-0.244, 9.304, 14.385], [-1.25, 6.311, 14.328], [-2.282, 3.294, 14.363], [1.769, 5.289, 14.332], [0.759, 2.245, 14.313], [-0.246, 4.275, 14.309], [3.775, 6.296, 14.361], [2.766, 3.282, 14.309], [-3.273, 5.286, 14.371], [0.766, 7.303, 14.389], [2.754, 3.288, 16.588], [-3.26, 5.304, 16.591], [0.747, 7.28, 16.615], [-0.238, 4.268, 16.596], [3.785, 6.308, 16.59], [-2.265, 3.272, 16.629], [1.77, 5.293, 16.61], [0.754, 2.27, 16.55], [-0.252, 9.314, 16.598], [-1.252, 6.305, 16.566]]}}], "run_times": ["structure search with the learned potential PET-MAD (210 atoms): 813 s on 16 vCPUs (Intel Xeon).", "r²SCAN relaxation in our DFT code (210 atoms): 458 s on 16 vCPUs (AMD EPYC).", "r²SCAN single point in our DFT code (210 atoms): 268 s on 16 vCPUs (AMD EPYC)."]}